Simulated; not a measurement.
{"formula": "TlHPO3", "space_group": "P2_1/c", "property": "relaxed structure and formation energy", "method": {"name": "r²SCAN", "program": "our DFT code", "known_error": "On oxides and halides in our tests, it missed measured formation enthalpies by 0.07 eV per atom and volumes by 1% on average. Its competing phases and elements may have used one too. Put on one zero, their energies agreed within 0.13 meV per atom in nine of ten, but about one magnetic run in fifty ended in another state."}, "notes": ["A learned potential took the relaxation's first steps, and DFT finished it. No distortion of lower symmetry was looked for, except any that an order of spins or orbitals brings, so the crystal may be unstable against one.", "The values with spin–orbit coupling rest on a further run, with no atom moved. All the others leave it out. In our tests on six compounds, our DFT code and VASP differed by 0.01 eV per atom on average in the coupling's effect on the formation energy.", "The hull is built from a list of measured and predicted phases of these elements, in the same method. Most of those were relaxed by a learned potential and then loosely by DFT, which in a few left the potential's cell as it was.", "Without spin–orbit coupling, which lowers free atoms of Tl, Pb, Bi and Po, the cohesive energy is too high.", "A label such as O1 counts that element's sites, in the structure's order.", "The formation energy is relative to hcp Tl, H₂ molecules, black P (measured enthalpies usually start from red P or else from white P, which lies higher) and O₂ molecules.", "Our list of phases has no other structure of this formula, so none was compared.", "The gap in r²SCAN is typically 20 to 30% too narrow, by our tests.", "With spin–orbit coupling a gap in r²SCAN is usually too narrow, so it needn't be nearer the real one than the gap without."], "structure": {"cell": {"a": 5.602, "b": 8.443, "c": 7.788, "beta": 95.3}, "sites": [["Tl", "4e", 0.0299, 0.2428, 0.0932], ["H", "4e", 0.4506, 0.6466, 0.693], ["P", "4e", 0.4789, 0.5508, 0.127], ["O", "4e", 0.2184, 0.5407, 0.1604], ["O", "4e", 0.3578, 0.5553, 0.741], ["O", "4e", 0.4075, 0.2146, 0.3706]], "relaxed_in": "r²SCAN", "before_relaxation": {"source": "a calculated one from the Materials Project", "space_group": "P2_1/c", "cell": {"a": 5.758, "b": 8.447, "c": 8.017, "beta": 94.79}, "sites": [["Tl", "4e", 0.0415, 0.2436, 0.0932], ["H", "4e", 0.4405, 0.6458, 0.6934], ["P", "4e", 0.4788, 0.5494, 0.1254], ["O", "4e", 0.2243, 0.5329, 0.1617], ["O", "4e", 0.3533, 0.5552, 0.7484], ["O", "4e", 0.4182, 0.2168, 0.3721]]}}, "values": {"formation_energy_eV_per_atom": -1.629, "energy_above_hull_meV_per_atom": 39, "cohesive_energy_eV_per_atom": 4.35, "band_gap_eV": 3.78, "gap_is_direct": false, "least_direct_gap_eV": 3.8, "density_g_per_cm3": 5.15, "volume_Å3_per_atom": 15.28, "magnetic_order": "none", "formation_energy_with_spin_orbit_eV_per_atom": -1.598, "band_gap_with_spin_orbit_eV": 3.55, "least_direct_gap_with_spin_orbit_eV": 3.56, "dimensions_of_bonding": 3, "is_polar": false, "nearest_neighbours_Å": {"H–O": 1.02, "P–O": 1.51, "Tl–O": 2.76}, "neighbours": {"Tl": "7 O at 2.76 to 3.26 Å [1 more O at 3.60 Å]", "H": "1 O at 1.02 Å, facing 1 O at 1.52 Å (O–H···O 177°)", "P": "3 O (1 at 1.51, 1 at 1.52 and 1 at 1.59 Å) and 1 P at 2.19 Å", "O1": "1 P at 1.51 Å and 3 Tl (1 at 2.76, 1 at 2.95 and 1 at 3.00 Å)", "O2": "1 H at 1.02 Å, 1 P at 1.59 Å and 2 Tl at 3.13 and 3.26 Å", "O3": "1 P at 1.52 Å and 2 Tl at 2.88 and 2.89 Å"}, "shortest_distances_of_other_pairs_Å": {"Tl–P": 3.61, "Tl–Tl": 3.9}, "lowest_mixture_of_other_formulas": [{"formula": "TlH2PO4", "space_group": "P2_1/c", "share_of_atoms": 0.667, "formation_energy_eV_per_atom": -1.667, "structure_is_from": "the Materials Project"}, {"formula": "TlPO3", "space_group": "P-42_1c", "share_of_atoms": 0.192, "formation_energy_eV_per_atom": -1.987, "structure_is_from": "the Materials Project"}, {"formula": "Tl3PO4", "space_group": "P6_3", "share_of_atoms": 0.103, "formation_energy_eV_per_atom": -1.68, "structure_is_from": "the Materials Project"}, {"formula": "TlP5", "space_group": "Pmc2_1", "share_of_atoms": 0.038, "formation_energy_eV_per_atom": -0.062, "structure_is_from": "the Materials Project"}], "energy_above_that_mixture_meV_per_atom": 39}, "notes_on_the_results": {"notes": ["Through its 7 O, Tl shares edges with 5 Tl and 1 P, and corners with 5 P. Through its 3 O, P shares an edge with 1 Tl, and corners with 5 Tl.", "The relaxed crystal is itself among the listed phases, one from the Materials Project, and the Materials Project or the COD lists a sample in its space group.", "No moments survive from a start with parallel spins.", "The band gap is indirect, from a point near k = (0, 0.25, 0) to Γ. At their nearest, the two edges' k-points lie 0.19 Å⁻¹ apart. The least direct gap lies at a point near k = (0, 0.17, 0). Here k is in the reciprocal axes of the conventional cell."]}, "run_times": {"relaxation_and_ground_state": ["Our DFT code, r²SCAN single point, 2 runs (24 atoms): 12 s (20 k-points) and 17 s (24 k-points, spin-polarised) on 4 vCPUs (AMD EPYC).", "Our DFT code, r²SCAN relaxation, 2 runs (24 atoms): 12 s (112 k-points, 2 steps) and 14 s (24 k-points, 10 steps) on 16 vCPUs (AMD EPYC).", "Our DFT code, r²SCAN single point with band energies, 2 runs (24 atoms, 24 k-points): 8 s (bands at 19 k-points) and 12 s (bands at 75 k-points) on 16 vCPUs (AMD EPYC).", "Our DFT code, r²SCAN+SOC single point with band energies, 2 runs (24 atoms, 20 k-points): 16 s (bands at 15 k-points) and 17 s (with a search for the band edges over many further k-points) on 16 vCPUs (AMD EPYC).", "Together these used 23 vCPU-minutes."]}}